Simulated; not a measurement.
{"formula": "Ti3Rh5", "space_group": "Pbam", "property": "lattice thermal conductivity", "of": {"temperature_K": 300}, "method": {"name": "the phonons' Boltzmann equation with three-phonon, four-phonon and isotope scattering but none by electrons, and wave-like tunnelling between branches, on forces from r²SCAN", "program": "The DFT code, phono3py 4.13 and FourPhonon 1.3, with our own scripts for the force constants", "known_error": "In our test on six metals, against the lattice's part in published calculations that have the electrons' scattering, three came within 15% and three were about 2 to 4 times too high, and four carbides and nitrides that we checked for their high values were 4 to 9 times too high."}, "notes": ["The conductivity is a mean over directions, for the perfect lattice as it is at 0 K, whether or not that survives to this temperature.", "The force constants were fitted to the forces in 86 randomly displaced supercells, without the long-range forces of Born charges, which need a gap.", "In r²SCAN the crystal has no gap, or one of under 0.1 eV. Heat that electrons carry, which is most of a good metal's, is left out, and so is their scattering of phonons. In our test, InAs, InSb and black phosphorus, whose calculated gaps are under 0.1 eV, came within 13% of their measured conductivities. Cu, TiC and θ-TaN came within 15% of the lattice's part in published calculations that have that scattering, but W was 4 times as high. Al was about 2 to 3.5 times as high as published even without it. TiN, HfN, TaC and NbC, which were checked for their high values, were 4 to 9 times as high as published lattice parts.", "The strongest bonds set the cubic forces' share, which says little of a loosely held atom.", "The carriers' medians are weighted by the heat that each mode carries, and that of the free path needn't be the product of the other two. These medians follow whichever modes still carry the heat, so more scattering can raise them.", "Branches are counted from the lowest at each wavevector.", "The phonons' mesh has 495 wavevectors, and a listed mode's share of the heat is that of all its equivalent wavevectors together. The modes nearest Γ also stand for the longer waves that the mesh misses, so their shares, and those of the lowest frequencies, depend on the mesh.", "Tunnelling between branches is in the conductivity, and is left out of the shares of the heat and of the medians. Tunnelling isn't calculated again for any figure in grains, with one isotope or without four-phonon scattering.", "The grains' walls are taken to scatter every phonon.", "The heat capacity and the diffusivity too are the vibrations' alone.", "The supercells' electrons are smeared by 0.2 eV, which weakens any anomaly that comes from the Fermi surface.", "Wavevectors q are in the reciprocal axes of the conventional cell."], "caution": "The crystal's structure or ground state is in some doubt; see the notes after the results.", "values": {"conductivity_W_per_m_K": 4.3, "conductivity_by_axis_W_per_m_K": {"a": 5.3, "b": 3.6, "c": 4.1}, "isotopically_pure_conductivity_W_per_m_K": 4.4, "conductivity_in_100_nm_grains_W_per_m_K": 3.4, "lattice_thermal_diffusivity_mm2_per_s": 1.6, "isochoric_heat_capacity_MJ_per_m3_K": 2.71, "heat_carriers": {"median_free_path_nm": 13, "median_speed_km_per_s": 2.3, "median_lifetime_ps": 5.5, "percent_of_heat_capacity_that_carries_half_the_heat": 1.8}, "frequency_below_which_heat_is_carried_cm-1": {"50%": 76, "90%": 170}, "percent_of_heat_by_frequency_cm-1": {"0 to 50": 30, "50 to 75": 20, "75 to 100": 17, "100 to 125": 10, "125 to 150": 7, "150 to 175": 7, "175 to 200": 3, "200 to 225": 2, "over 225": 4}, "percent_of_heat_by_branch": {"1": 16, "2": 15, "3": 19, "4": 6, "5": 4, "6": 4, "7 to 48": 36}, "modes_that_carry_the_most_heat": [{"branch": 3, "at": "q = (1/9, 0, 0)", "equivalent_wavevectors": 2, "frequency_cm-1": 41, "speed_km_per_s": 5.8, "lifetime_ps": 31, "percent_of_heat": 3.4}, {"branch": 3, "at": "q = (1/9, 1/5, 0)", "equivalent_wavevectors": 4, "frequency_cm-1": 51, "speed_km_per_s": 5.2, "lifetime_ps": 22, "percent_of_heat": 3.3}, {"branch": 3, "at": "q = (0, 1/5, 0)", "equivalent_wavevectors": 2, "frequency_cm-1": 37, "speed_km_per_s": 5.6, "lifetime_ps": 28, "percent_of_heat": 2.6}, {"branch": 3, "at": "q = (0, 0, 1/11)", "equivalent_wavevectors": 2, "frequency_cm-1": 39, "speed_km_per_s": 4.8, "lifetime_ps": 27, "percent_of_heat": 2.3}, {"branch": 3, "at": "q = (1/9, 0, 1/11)", "equivalent_wavevectors": 4, "frequency_cm-1": 58, "speed_km_per_s": 5.3, "lifetime_ps": 11, "percent_of_heat": 1.8}, {"branch": 1, "at": "q = (1/9, 1/5, 1/11)", "equivalent_wavevectors": 8, "frequency_cm-1": 28, "speed_km_per_s": 2.5, "lifetime_ps": 20, "percent_of_heat": 1.3}, {"branch": 1, "at": "q = (1/9, 1/5, 0)", "equivalent_wavevectors": 4, "frequency_cm-1": 30, "speed_km_per_s": 3.1, "lifetime_ps": 23, "percent_of_heat": 1.2}, {"branch": 2, "at": "q = (1/9, 1/5, 1/11)", "equivalent_wavevectors": 8, "frequency_cm-1": 38, "speed_km_per_s": 3.1, "lifetime_ps": 12, "percent_of_heat": 1.2}], "heat_capacity_weighted_anharmonic_linewidth_percent_of_frequency": 1.2, "cubic_forces_at_classical_thermal_displacements_percent_of_harmonic": 14, "four_phonon_percent_of_heat_carrying_phonons_scattering": 6, "tunnelling_percent_of_conductivity": 6}, "structure": {"cell": {"a": 5.372, "b": 10.419, "c": 4.101}, "sites": [["Ti", "2a", 0, 0, 0], ["Ti", "4h", 0.1595, 0.3562, 0.5], ["Rh", "2c", 0, 0.5, 0], ["Rh", "4g", 0.1065, 0.7649, 0], ["Rh", "4h", 0.1862, 0.107, 0.5]], "relaxed_in": "r²SCAN", "starting_structure": "a measured one from the Crystallography Open Database"}, "ground_state": {"method": "r²SCAN", "program": "dft", "energy_above_hull_meV_per_atom": 0, "magnetic_order": "none"}, "notes_on_the_results": {"notes": ["The conductivity would be 7% higher without four-phonon scattering, and 1% lower in the relaxation-time approximation.", "Our own correction for the longest sound waves, which phono3py's mesh samples poorly, gives 10% of the conductivity.", "A separate calculation of its harmonic spectrum, by frozen waves, found no imaginary mode at its own wavevectors.", "The remaining notes are on the crystal's structure and ground state.", "Learned potentials relaxed some other structures of this formula and put them higher, and DFT didn't calculate them, so one may still be lower."]}, "run_times": {"this_property": ["Drawing of randomly displaced supercells: 1 s on 4 vCPUs (AMD EPYC).", "r²SCAN single point, 90 runs: from 44 s (48 atoms, 36 k-points) to 2.8 min (80 atoms, 36 k-points) on 16 vCPUs, summing to 2.3 h.", "phono3py and FourPhonon, phonon Boltzmann transport with three-phonon scattering and randomly sampled four-phonon processes, after a fit of force constants to given forces (16 atoms, 495 three-phonon q-points): 2.8 min on 16 vCPUs (AMD EPYC).", "Together these used 37 vCPU-hours."]}}